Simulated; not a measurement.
{"formula": "PbCrO4", "space_group": "P2_1/c", "property": "the gap and the moments in a hybrid functional", "method": {"name": "a hybrid functional, starting from the crystal as relaxed in r²SCAN", "program": "dft", "settings": {"hybrid": "B3LYP"}, "run_in": "B3LYP", "as_run": ["The DFT code calculated the crystal as relaxed in r²SCAN, with no atom moved, in B3LYP, which has 20% exact exchange at every range, with parameters fitted to molecules."], "in_general": "Bands and any moments are made self-consistent in the hybrid from the ground state's magnetic order, with atoms held and without spin–orbit coupling. The less a crystal screens, the more exact exchange it needs. In our tests against 125 nonmagnetic solids' measured gaps, HSE06 was mostly nearer where PBE0 gave under 5 eV, which averaged 0.5 too wide. PBE0 was nearer above. Beyond 6.5 eV both fell short. The DFT code gives the levels and the moments, and our own scripts find the band edges among them.", "caveats": ["Spin–orbit coupling, which is left out, may narrow this gap. In our tests on 186 insulators with lead, pooled over methods from PBE and r²SCAN to hybrids and G₀W₀, it took 0.3 eV off the gap in the median, and up to 1.4."]}, "notes": ["The DFT code calculated the crystal as relaxed in r²SCAN, with no atom moved, in B3LYP, which has 20% exact exchange at every range, with parameters fitted to molecules."], "values": {"band_gap_by_B3LYP_in_eV": 3.24}, "structure": {"cell": {"a": 6.805, "b": 7.437, "c": 8.741, "beta": 127.18}, "sites": [["Pb", "4e", 0.1803, 0.1406, 0.2825], ["Cr", "4e", 0.3206, 0.6649, 0.2013], ["O", "4e", 0.1437, 0.6556, 0.6267], ["O", "4e", 0.1936, 0.509, 0.2486], ["O", "4e", 0.3472, 0.5995, 0.0333], ["O", "4e", 0.3983, 0.2113, 0.1125]], "relaxed_in": "r²SCAN", "starting_structure": "a measured one from the Crystallography Open Database"}, "notes_on_the_results": {"notes": ["Band gap (B3LYP): 3.24 eV, indirect, from a point near k = (0.45, 0, −0.29) to the zone-boundary point k = (0.5, 0, 0). At their nearest, the two edges' k-points lie 0.30 Å⁻¹ apart. The least direct gap is 3.33 eV, at a point near k = (0.48, 0.01, −0.17). Spin–orbit coupling, which is left out, may narrow this gap. In our tests on 186 insulators with lead, pooled over methods from PBE and r²SCAN to hybrids and G₀W₀, it took 0.3 eV off the gap in the median, and up to 1.4. r²SCAN's own gap is 2.06 eV, and its least direct gap is 2.14 eV. Here k is in the reciprocal axes of the conventional cell."]}, "run_times": {"this_calculation": ["B3LYP single point with band energies (24 atoms, 36 k-points, bands at 6 k-points): 3.8 min on 16 vCPUs (AMD EPYC)."]}}